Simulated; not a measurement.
{"formula": "AlPO4", "space_group": "P2_1", "property": "dielectric response", "method": {"name": "r²SCAN perturbation theory, at 0 K", "program": "dft", "known_error": "In our tests against measurements, in r²SCAN, electronic permittivities of main-group and closed-shell compounds were typically 4% too high (65 crystals), and static ones under 20 were 4% off (85, mostly measured at room temperature)."}, "notes": ["The indices and the reflectance, at normal incidence, hold well below the gap and above the vibrations, and the polarisability is by Clausius and Mossotti's relation. A single permittivity is a mean over directions, and the single index and the reflectance follow from the mean electronic permittivity. The principal indices are listed lowest first, and the birefringence is their spread.", "Tensors have x along a and y in the plane of a and b, and a Born tensor is that of the atom at its site's listed position, with a row for each direction of the field. An element's sites are numbered in the structure's order.", "The listed frequencies are harmonic, at Γ and transverse, with each degenerate set given once. Stability away from Γ wasn't calculated.", "The static permittivity is for a cell that keeps its shape, so it leaves out any part from a piezoelectric strain.", "The remaining notes are on the crystal's structure and ground state.", "A real form can lie above another if it is made at high pressure or temperature. DFT can also misrank two forms, as r²SCAN puts rutile above anatase, and hcp Co above bcc.", "The gap in r²SCAN is typically 20 to 30% too narrow, by our tests."], "caution": "The crystal's structure or ground state is in some doubt; see the notes after the results.", "structure": {"cell": {"a": 4.982, "b": 8.299, "c": 5.09, "beta": 119.03}, "sites": [["Al", "2a", 0.0743, 0, 0.3319], ["P", "2a", 0.2536, 0.6258, 0.3234], ["O", "2a", 0.0687, 0.5162, 0.418], ["O", "2a", 0.1501, 0.7994, 0.308], ["O", "2a", 0.203, 0.5718, 1.0158], ["O", "2a", 0.4049, 0.1149, 0.4502]], "relaxed_in": "r²SCAN", "starting_structure": "a calculated one from the Materials Project"}, "values": {"static_permittivity": 3.8, "electronic_permittivity": 2.1, "ionic_permittivity": 1.71, "refractive_index": 1.45, "principal_refractive_indices": [1.446, 1.448, 1.449], "birefringence": 0.003, "reflectance_below_the_gap": 0.033, "electronic_polarisability_Å3_per_formula_unit": 5.88, "static_permittivity_tensor": [[3.79, 0, -0.04], [0, 3.79, 0], [-0.04, 0, 3.84]], "electronic_permittivity_tensor": [[2.09, 0, 0], [0, 2.1, 0], [0, 0, 2.09]], "born_charges_e": [{"site": "Al", "mean": 2.88, "tensor": [[2.87, 0.11, -0.21], [-0.29, 2.91, 0.07], [0.19, 0, 2.86]]}, {"site": "P", "mean": 3.56, "tensor": [[3.54, 0.14, 0.24], [-0.32, 3.6, -0.03], [-0.17, 0, 3.54]]}, {"site": "O1", "mean": -1.6, "tensor": [[-2.11, -0.55, 0.63], [-0.55, -1.34, 0.29], [0.6, 0.27, -1.35]]}, {"site": "O2", "mean": -1.65, "tensor": [[-1.11, 0.38, -0.01], [0.57, -2.87, 0], [0, 0.01, -0.98]]}, {"site": "O3", "mean": -1.59, "tensor": [[-1.07, 0.04, 0.12], [0.05, -1.14, -0.52], [0.13, -0.52, -2.55]]}, {"site": "O4", "mean": -1.6, "tensor": [[-2.11, -0.35, -0.77], [-0.37, -1.16, -0.23], [-0.75, -0.22, -1.51]]}], "infrared_active_frequencies_cm-1": [46, 55, 81, 111, 168, 200, 211, 260, 308, 355, 391, 395, 406, 431, 431, 458, 472, 473, 487, 660, 696, 712, 712, 726, 745, 1103, 1107, 1111, 1115, 1116, 1152, 1164, 1263], "permittivity_that_each_adds": [0.0, 0.04, 0.03, 0.06, 0.01, 0.04, 0.0, 0.03, 0.01, 0.02, 0.01, 0.0, 0.17, 0.18, 0.12, 0.16, 0.01, 0.15, 0.13, 0.01, 0.01, 0.02, 0.0, 0.01, 0.02, 0.03, 0.16, 0.02, 0.03, 0.15, 0.0, 0.09, 0.01], "other_optical_frequencies_cm-1": [], "highest_polar_longitudinal_frequency_cm-1": 1282}, "measured": ["Measured on AlPO4 (P3221): electronic permittivity 2.35 (along c, optical value quoted from Weber's handbook).", "Measured on AlPO4 (berlinite, P3121): refractive index 1.524 (at 589 nm).", "Measured on AlPO4 (berlinite, P3121): refractive index 1.524 (mean of ordinary and extraordinary indices, wavelength not clearly stated).", "Measured on AlPO4 (phase not stated): static permittivity 3 (microwave dielectric ceramic)."], "ground_state": {"method": "r²SCAN", "program": "dft", "energy_above_hull_meV_per_atom": 10, "magnetic_order": "none"}, "notes_on_the_results": {"notes": ["Of the 1.71 that the ions add to the mean permittivity, 0.18 comes from the vibration at 431 cm⁻¹ (kinetic energy 47% Al, 41% O and 13% P), 0.17 from that at 406 cm⁻¹ (71% O and 29% Al) and 0.16 from that at 1107 cm⁻¹ (68% O and 31% P). The polar vibrations' mean frequency, weighted by what each adds and taken over inverse squares, is 366 cm⁻¹. That leaves out those under 111 cm⁻¹, which together add only 0.07.", "The lowest optical vibration's kinetic energy is 62% O, 21% P and 18% Al, and the highest one's 71% O and 28% P.", "The remaining notes are on the crystal's structure and ground state.", "The crystal lies 10 meV per atom above another structure of this formula, a measured one (COD 9010367) in space group P3_121."]}, "run_times": {"this_property": ["r²SCAN DFPT Γ-point phonons, permittivity and Born charges with their ground state (12 atoms, 48 k-points, further k-points of its own for the field's response): 69 s on 16 vCPUs (Intel Xeon)."]}}